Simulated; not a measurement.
{"formula": "CoRh6Pt2", "space_group": "C2/m", "property": "altermagnetism and spin splitting", "method": {"name": "r²SCAN", "program": "dft", "known_error": "Its classing of a given order agreed with a second analysis for all 137 antiferromagnets in our tests, so it is as sure as the calculated order and structure."}, "notes": ["The values leave out spin–orbit coupling.", "The remaining notes are on the crystal's structure and ground state.", "r²SCAN puts the magnetic metals Cr, Fe and Co too low in energy beside many of their compounds, so one that has been made can seem unstable, most of all where that element is among its competing phases.", "r²SCAN can give a metal moments that are too large, or that the real one lacks, and can choose the wrong order."], "values": {"is_altermagnet": false, "largest_spin_moment_within_a_sphere_μB": 2.28}, "structure": {"cell": {"a": 8.525, "b": 3.809, "c": 8.1, "beta": 108.5}, "sites": [["Co", "2a", 0, 0, 0], ["Rh", "4i", 0.0024, 0, 0.6776], ["Rh", "4i", 0.3315, 0, 0.1055], ["Rh", "4i", 0.3407, 0, 0.7877], ["Pt", "4i", 0.3337, 0, 0.4421]], "relaxed_in": "r²SCAN", "starting_structure": "a calculated one from the Alexandria database"}, "ground_state": {"method": "r²SCAN", "program": "dft", "energy_above_hull_meV_per_atom": 40, "magnetic_order": "antiferromagnetic"}, "notes_on_the_results": {"notes": ["In the calculated order, spins are parallel out to 7.62 Å, and opposed in all of the Co–Co pairs at 8.10 Å and in none at 8.53 Å. The real crystal's pattern can be another.", "It isn't an altermagnet, since a translation takes one spin's atoms to the other's, which makes the two spins' bands the same at every k-point. None of the orders that were searched is one."]}}